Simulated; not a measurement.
{"formula": "Hf2NiPd3Al2", "space_group": "P3m1", "property": "Bader charges", "method": {"name": "r²SCAN, with Bader's analysis of the density", "program": "our DFT code", "known_error": "In our tests on over 100 crystals, our DFT code's and VASP's mean charges of an element differed by 0.01 e in the median, and by about 0.3 e at most, in perchlorates, where our DFT code's match a calculation with all the electrons."}, "notes": ["Sites are numbered by element in the order of the structure's list, and are given only where an element's atoms differ by 0.05 e or more.", "A Bader charge is not an oxidation state: in a salt it's usually smaller, and in an alloy it also counts how the atoms share the space.", "Our own script averages the atoms' charges, and gives any maximum of the density on a bond between two like atoms of a non-metal or metalloid to those atoms.", "Electrons between the atoms, as in an electride, count as an atom's unless the density has a maximum there.", "The values leave out spin–orbit coupling."], "values": {"mean_charges_e": {"Hf": 1.79, "Ni": -1.42, "Pd": -1.81, "Al": 1.63}, "charges_of_unlike_sites_e": {"Pd1": -1.78, "Pd2": -1.89, "Pd3": -1.76, "Al1": 1.55, "Al2": 1.72}, "mean_basin_volumes_Å3": {"Hf": 13.9, "Ni": 17.9, "Pd": 22.6, "Al": 8.1}}, "structure": {"cell": {"a": 4.211, "c": 8.435}, "sites": [["Hf", "1a", 0, 0, 0], ["Hf", "1b", "1/3", "2/3", 0.485], ["Ni", "1a", 0, 0, 0.3256], ["Pd", "1a", 0, 0, 0.6494], ["Pd", "1b", "1/3", "2/3", 0.1606], ["Pd", "1b", "1/3", "2/3", 0.8291], ["Al", "1c", "2/3", "1/3", 0.257], ["Al", "1c", "2/3", "1/3", 0.7398]], "relaxed_in": "r²SCAN", "starting_structure": "a calculated one from the Open Quantum Materials Database"}, "ground_state": {"method": "r²SCAN", "program": "our DFT code", "energy_above_hull_meV_per_atom": 18, "magnetic_order": "none"}, "run_times": {"this_property": ["Our DFT code, r²SCAN single point with Bader charges (8 atoms, 882 k-points): 63 s on 4 vCPUs (AMD EPYC)."]}}